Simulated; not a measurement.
{"property": "formation energy and charge levels of a defect in a 2D semiconductor or insulator", "host": "monolayer MoSe₂ (2H)", "formula": "MoSe2", "defect": "an adatom of Ir", "symbol": "Ir_ad", "series": ["Adatoms on monolayer MoSe₂, with what is put in changing", "Monolayers with Ir as an adatom, with the host changing"], "method": "Plane-wave PAW DFT in our DFT code, on a free-standing monolayer that repeats only in its plane, with no symmetry and no vibrations. r²SCAN+rVV10 made 91 rough relaxations in a cell of 48 sites at one k-point, from different sites, remade bonds, random moves and net spins, and from the lowest neutral shapes among 120 relaxations in a learned potential. The search had no starts from the learned potential PET-MAD. In 3,051 other cases its starts gave a neutral form over 0.1 eV (4% of a typical gap) below the other first starts' in 1.0%, and such a form of another defect in 2.4%. That test covered only neutral states. r²SCAN+rVV10 relaxed the lowest few at each charge in the main cell of 108 sites at Γ, and HSE06, which has no dispersion here, relaxed the lowest few of those, and each charge's shape at the next. r²SCAN+rVV10 also tried HSE06's lowest. rev-vdW-DF2 relaxed only r²SCAN+rVV10's lowest, or failing that HSE06's. Each of these three functionals has its own lattice, which is held. Forces were brought under 0.025 eV/Å. The charges from −2 to +2 were tried. The screened hybrid is a single point on HSE06's structure. It is r²SCAN with a share of exact exchange that follows the sheet's calculated screening, from 6% at short range to 100% at long range. Spin–orbit coupling is only in the values that name it, which are single points with any moment along the normal. Each listed charge's lowest state in the main cell was tested by our DFT code's search for lower electronic states. A charged cell is corrected to a lone defect by our own form of the dielectric-slab correction (after Komsa and others, Phys. Rev. X 4, 031044), with r²SCAN+rVV10's static polarisabilities and the far atoms' potentials.", "lab_check_and_known_error": "This kind missed its lab check for levels, sites and ionisation energies, and passed it for the type of doping. The levels were measured by tunnelling in Mo and W dichalcogenides on substrates, while these sheets are free, and are themselves uncertain by 0.1 to 0.35 eV. With spin–orbit shifts added, HSE06's one-electron levels missed 21 measured depths by 0.30 eV on average (14% of the gap, against a mark of 10%), mostly by being shallower, and ordered 87% of clearly different pairs rightly. Its charge transition levels missed 12 by 0.29 eV (15%), the screened hybrid's by 0.27 (14%), and both ordered only 55% rightly. HSE06 had the measured type of doping in 24 of 26 cases, and the site, shape or spin in 10 of 14, some of them measured on thicker crystals, and two hosts' ionisation energies missed by 3% on average. Before doubtful measurements were set aside those were 25 of 29, 10 of 15 and, for three hosts, 6%. No formation energy was checked against a measurement. In r²SCAN+rVV10, and mostly in Mo and W dichalcogenides, a cell about twice as large moved formation energies and levels by 0.02 eV on average (under 1% of the mean energy or gap), though a shallow carrier's can move by 0.2. In that functional VASP repeated 49 formation energies to 0.02 eV on average (0.7% of their mean size), and 99 levels to under 0.01 eV (0.3% of the gap). In 59 cases from across this kind, a search with three times the starts found an HSE06 state that was over 0.1 eV lower (4% of a typical gap) at 10 of 195 charges, by up to 0.85 eV, though at none in a Mo or W dichalcogenide.", "definitions": "A defect counts as named while its guests stay near their sites and no other atom leaves its own by most of a bond. Other defects of the same atoms, such as swaps, weren't searched in full. Charge transition levels are thermodynamic, between the lowest shapes and spins found at each charge, and include the weakly screened energy of charging a sheet in vacuum. Of the band gaps, only the screened hybrid's and G₀W₀'s have that energy too, so a level just beyond another method's edge (a negative depth) can be inside a free sheet's gap. The screened hybrid's depths can be a few tenths of an eV too large, as its gap is mostly wider than G₀W₀'s and lacks spin–orbit coupling. A substrate or a dielectric would narrow the gap, and make donors and acceptors shallower. A carrier spreads over the cell if its mean weight on the outer half of the atoms is over 60% of that on all. A charge that is only such a carrier isn't counted, and a method that doesn't hold a charge has no value for its levels. A defect that is positive at mid-gap acts as a donor, and one that is negative as an acceptor, while a neutral one may still be a deep trap. There two charges are given where a level lies within 0.1 eV, and a neutral defect's spread carrier counts as given up. The screening length is 2π times the in-plane polarisability. One-electron levels are Kohn–Sham eigenvalues above that method's valence band, aligned by the far atoms with no charge correction. They're among the ten bands on either side of the last filled one, less those that spread over the cell. Without spin or spin–orbit coupling each holds two electrons. HSE06's solid reservoirs have r²SCAN+rVV10's cells, which are scaled to its own minimum unless they hold layers, chains or molecules. In a limit that is rich in one of the host's elements, the monolayer sets the other's, and no further compound is considered. A method in which the monolayer is unstable against its elements has no such limits. Heights count from the bent sheet, and nearest atoms are in Å from the defect's middle, with z along the normal. Moments are Hirshfeld's. A small v is a vacancy.", "notes": ["HSE06 suits metals poorly, so its formation energies that rest on metallic Ir are less sure, though the levels don't rest on that. In HSE06, r²SCAN+rVV10 and rev-vdW-DF2 that metal has a cohesion of about 6.4, 7.6 and 7.7 eV an atom.", "In HSE06 and r²SCAN+rVV10 neutral Ir_ad is metastable, since the same atoms are lower as another defect, which is described at the end. No barrier between them was calculated, and no other neutral value is of that form.", "At the charge +2, HSE06 didn't hold a further hole at the defect.", "At the charge -2, r²SCAN+rVV10 didn't hold a further electron at the defect."], "host_values": {"lattice_constants_Å": {"HSE06": [3.281], "r²SCAN+rVV10": [3.304], "rev-vdW-DF2": [3.304]}, "bonds_in_HSE06_Å": {"Mo–Se": [2.51]}, "band_gap_eV": {"HSE06": 1.98, "screened hybrid": 2.44, "r²SCAN+rVV10": 1.57, "rev-vdW-DF2": 1.49, "r²SCAN+rVV10 with spin–orbit coupling": 1.46, "G₀W₀ from r²SCAN, on HSE06's structure": 2.18}, "valence_band_from_the_vacuum_eV": {"HSE06": -5.72, "screened hybrid": -5.99, "r²SCAN+rVV10": -5.58, "rev-vdW-DF2": -5.53, "r²SCAN+rVV10 with spin–orbit coupling": -5.48}, "static_screening_length_in_r²SCAN+rVV10_Å": 49.5, "carriers_trapped_by_the_perfect_sheet": {"about": "In the same cells and methods, the sheet with no defect was searched for a pair of holes or of electrons that traps itself, from joined atoms and broken bonds, and in HSE06 for a single carrier, from a few distortions. A positive depth means that they are lower trapped than in the band, and a negative one that the state is metastable. No barrier to trapping was calculated, and none of this was checked against a measurement.", "states": [{"carriers": "an electron", "structure_in_HSE06": "No bond is made or broken. The largest moment is 0.53 μB, on Mo.", "transition": "(0/-1)", "below_the_conduction_band_eV": {"HSE06": -0.29, "screened hybrid": -0.07}}]}, "formation_energy_eV_per_formula_unit": {"HSE06": -2.31, "r²SCAN+rVV10": -2.05, "rev-vdW-DF2": -1.85}}, "formation_energy_when_neutral_eV": {"caution": "Some of these results are doubtful; see the notes after them.", "from fcc Ir": {"HSE06": 4.29, "r²SCAN+rVV10": 4.67, "rev-vdW-DF2": 4.54}, "notes_on_the_results": {"caution": ["At the charge 0 the same atoms were 0.3 eV lower as another defect, in HSE06, which isn't counted."]}}, "energy_released_as_the_free_neutral_atom_joins_the_sheet_eV": {"HSE06": 2.15, "r²SCAN+rVV10": 2.9, "rev-vdW-DF2": 3.17}, "charge_with_the_Fermi_level_at_mid_gap": {"HSE06": "0", "screened hybrid": "0", "r²SCAN+rVV10": "0", "rev-vdW-DF2": "0"}, "charges_stable_within_the_gap": {"HSE06": [1, 0, -1], "screened hybrid": [1, 0, -1]}, "charge_transition_levels": [{"transition": "(+1/0)", "caution": "Some of these results are doubtful; see the notes after them.", "from_the_vacuum_eV": {"HSE06": -5.35, "screened hybrid": -5.39, "r²SCAN+rVV10": -5.44, "rev-vdW-DF2": -5.54, "r²SCAN+rVV10 with spin–orbit coupling": -5.42}, "above_the_valence_band_eV": {"HSE06": 0.37, "screened hybrid": 0.59, "r²SCAN+rVV10": 0.14, "rev-vdW-DF2": -0.01, "r²SCAN+rVV10 with spin–orbit coupling": 0.06}, "below_the_conduction_band_eV": {"HSE06": 1.6, "screened hybrid": 1.84, "r²SCAN+rVV10": 1.43, "rev-vdW-DF2": 1.5, "r²SCAN+rVV10 with spin–orbit coupling": 1.4}, "notes_on_the_results": {"caution": ["At the charge 0 the same atoms were 0.3 eV lower as another defect, in HSE06, which isn't counted."]}}, {"transition": "(0/-1)", "caution": "Some of these results are doubtful; see the notes after them.", "from_the_vacuum_eV": {"HSE06": -4.39, "screened hybrid": -4.47, "r²SCAN+rVV10": -4.54, "rev-vdW-DF2": -4.65, "r²SCAN+rVV10 with spin–orbit coupling": -4.5}, "above_the_valence_band_eV": {"HSE06": 1.33, "screened hybrid": 1.51, "r²SCAN+rVV10": 1.04, "rev-vdW-DF2": 0.88, "r²SCAN+rVV10 with spin–orbit coupling": 0.98}, "below_the_conduction_band_eV": {"HSE06": 0.65, "screened hybrid": 0.92, "r²SCAN+rVV10": 0.53, "rev-vdW-DF2": 0.61, "r²SCAN+rVV10 with spin–orbit coupling": 0.48}, "notes_on_the_results": {"caution": ["At the charge 0 the same atoms were 0.3 eV lower as another defect, in HSE06, which isn't counted."]}}], "agreement_of_the_methods": "HSE06, r²SCAN+rVV10 and rev-vdW-DF2 agree on the sign of the formation energy from the elements, and span 0.38 eV, or 8% of the largest. HSE06, screened hybrid, r²SCAN+rVV10 and rev-vdW-DF2 agree on its charge at mid-gap. From the vacuum, the 4 functionals' (+1/0) levels span 0.19 eV, or 10% of HSE06's gap. From the vacuum, the 4 functionals' (0/-1) levels span 0.26 eV, or 13% of HSE06's gap.", "states": [{"charge": 1, "method": "HSE06", "net_spin_μB": 2, "structure": "One Ir lies 1.20 Å beyond the sheet's outer plane of atoms, in line with a site of Mo along the normal, with 3 Se at 2.37 Å and 1 Mo at 2.79 Å.", "largest_moments_μB": ["Ir 1.23", "Mo 0.60"], "Bader_charges_e": ["Ir +0.09"], "one_electron_levels_in_the_gap_eV": {"HSE06": ["1.54: up, empty, 40% on Mo, 37% on Ir, 23% on Se", "1.04 (×2): down, empty, 39% on Ir, 37% on Mo, 24% on Se"], "r²SCAN+rVV10 with spin–orbit coupling": ["0.38: empty", "0.47: empty", "1.06: empty", "1.41: empty"]}, "charge_correction_eV": 0.78, "nearest_atoms": ["Ir 0.00 0.00 2.94", "Se 0.00 2.09 1.83", "Se 1.81 -1.05 1.82", "Se -1.81 -1.05 1.83", "Mo 0.00 0.00 0.15"], "next_states_found": [{"higher_by_eV": {"HSE06": 0.2}, "net_spin_μB": 0, "structure": "One Ir lies 1.19 Å beyond the sheet's outer plane of atoms, in line with a site of Mo along the normal, with 3 Se at 2.35 (×2) and 2.38 Å and 1 Mo at 2.78 Å."}]}, {"charge": 0, "method": "HSE06", "net_spin_μB": 1, "structure": "One Ir lies 1.14 Å beyond the sheet's outer plane of atoms, in line with a site of Mo along the normal, with 3 Se at 2.34 Å and 1 Mo at 2.73 Å.", "largest_moments_μB": ["Ir 0.64", "Mo 0.28", "Mo -0.05"], "Bader_charges_e": ["Ir -0.10"], "one_electron_levels_in_the_gap_eV": {"HSE06": ["0.04: up, filled, 42% on Mo, 34% on Se, 24% on Ir", "0.18: up, filled, 39% on Mo, 34% on Ir, 27% on Se", "0.12: down, filled, 41% on Mo, 34% on Se, 25% on Ir", "0.37: down, filled, 37% on Ir, 37% on Mo, 26% on Se", "1.34: down, empty, 39% on Mo, 37% on Ir, 24% on Se"], "r²SCAN+rVV10 with spin–orbit coupling": ["0.01: filled", "0.08: filled", "0.23: filled", "0.37: filled", "0.69: empty", "1.41: empty"]}, "nearest_atoms": ["Ir 0.00 0.00 2.88", "Se -1.81 -1.02 1.80", "Se 1.85 -0.99 1.83", "Se 0.05 2.10 1.84", "Mo 0.01 0.01 0.16"]}, {"charge": -1, "method": "HSE06", "net_spin_μB": 0, "structure": "One Ir lies 1.11 Å beyond the sheet's outer plane of atoms, in line with a site of Mo along the normal, with 3 Se at 2.31 Å and 1 Mo at 2.71 Å.", "Bader_charges_e": ["Ir -0.26"], "one_electron_levels_in_the_gap_eV": {"HSE06": ["0.39: filled, 39% on Mo, 34% on Se, 27% on Ir", "0.64 (×2): filled, 38% on Ir, 37% on Mo, 25% on Se"], "r²SCAN+rVV10 with spin–orbit coupling": ["0.08 (×2): filled", "0.31 (×2): filled", "0.58 (×2): filled", "0.65 (×2): filled"]}, "charge_correction_eV": 0.73, "nearest_atoms": ["Ir 0.00 0.00 2.84", "Se 0.00 2.07 1.82", "Se -1.80 -1.04 1.82", "Se 1.80 -1.04 1.82", "Mo 0.00 0.00 0.13"]}], "lowest_neutral_shapes_of_the_search": [{"method": "r²SCAN+rVV10, roughly, in the small cell", "above_the_lowest_eV": 0.0, "net_spin_μB": 1, "structure": "One Ir lies 1.11 Å beyond the sheet's outer plane of atoms, in line with a site of Mo along the normal, with 3 Se at 2.33 Å and 1 Mo at 2.72 Å."}, {"method": "r²SCAN+rVV10, roughly, in the small cell", "above_the_lowest_eV": 1.03, "net_spin_μB": 3, "structure": "One Ir lies 1.74 Å beyond the sheet's outer plane of atoms, in a hollow, with 3 Se at 2.53 Å."}, {"method": "r²SCAN+rVV10, roughly, in the small cell", "above_the_lowest_eV": 1.17, "net_spin_μB": 1, "structure": "One Ir lies 2.14 Å beyond the sheet's outer plane of atoms, in line with a site of Se along the normal, with 1 Se at 2.21 Å."}], "the_same_neutral_atoms_as_another_defect": {"lower_by_eV": {"HSE06": 0.31, "r²SCAN+rVV10": 0.73}, "method": "HSE06", "net_spin_μB": 1, "structure": "One Se lies 1.98 Å outwards and 0.08 Å sideways from a site of Se, with 1 Ir at 2.21 Å. From it, that site's other neighbours are 3 Mo at 4.09 and 4.23 (×2) Å. One Ir lies 0.22 Å inwards and 0.16 Å sideways from a site of Se, with 2 Se at 2.21 and 2.87 Å and 3 Mo at 2.49 (×2) and 2.59 Å."}, "run_times": ["r²SCAN+rVV10 single point in our DFT code (48 atoms): 16 s on 4 vCPUs (AMD EPYC).", "r²SCAN+rVV10 rough relaxations of the search, up to eight in turn, in our DFT code, 16 runs (49 atoms): 108 to 5,564 s each on 4 vCPUs (AMD EPYC 9755).", "relaxations with a learned potential, and not DFT (49 atoms): 7 s on one shared H100.", "r²SCAN+rVV10 single point in our DFT code, 5 runs (108 to 109 atoms): 47 to 323 s each on 16 vCPUs (AMD EPYC, AMD EPYC 9755).", "r²SCAN+rVV10 relaxation in our DFT code, 9 runs (109 atoms): 157 to 734 s each on 16 vCPUs (AMD EPYC 9755).", "HSE06 single point in our DFT code (108 atoms): 18 s on one H200.", "HSE06 relaxation in our DFT code, 6 runs (109 atoms): 13 to 41 s each on one H100.", "r²SCAN+rVV10 search for a lower electronic state in our DFT code, 4 runs (109 atoms): 777 to 1,241 s each on 16 vCPUs (AMD EPYC 9755).", "HSE06 search for a lower electronic state in our DFT code, 4 runs (109 atoms): 52 to 84 s each on one H100.", "screened hybrid single point in our DFT code (108 atoms): 43 s on one H200.", "screened hybrid single point with a search for a lower electronic state in our DFT code, 3 runs (109 atoms): 58 to 205 s each on one H100.", "rev-vdW-DF2 single point in our DFT code (108 atoms): 30 s on 16 vCPUs (AMD EPYC).", "rev-vdW-DF2 relaxation with a search for a lower electronic state in our DFT code, 3 runs (109 atoms): 142 to 500 s each on 16 vCPUs (AMD EPYC 9755).", "r²SCAN+rVV10 spin–orbit single point in our DFT code (108 atoms): 20 s on one H200.", "r²SCAN+rVV10 spin–orbit single point with a search for a lower electronic state in our DFT code, 3 runs (109 atoms): 34 to 70 s each on one H100."]}